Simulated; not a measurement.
{"formula": "La2MgTiO6", "space_group": "P2_1/c", "property": "the gap in a hybrid that is tuned to an exact condition in this crystal", "method": {"name": "an optimally tuned hybrid, starting from the crystal as relaxed in r²SCAN", "program": "Our DFT code; Quantum ESPRESSO 7.5 and the patched development version 8.0dev_s227 for the tuning; Wannier90 4.0.3", "run_in": "an optimally tuned hybrid with spin–orbit coupling", "in_general": "It is a PBE-based variant of Wing et al.'s hybrid (arXiv:2012.03278). Exact exchange has a share 1/ε∞ at long range. At short range it is tuned until removing an electron from a valence Wannier function costs its level's depth. Elements beyond Ni bring spin–orbit coupling. On 16 simple solids' measured cells, ours missed measured gaps by 0.13 eV on average, 0.4 at worst, allowing for omitted zero-point motion. Quantum ESPRESSO gives the energies, Wannier90 the function, pydefect the images' term and our DFT code the bands. Our own scripts find the share and the function's level and spread, and take spin–orbit coupling and off-mesh edges from a simpler hybrid.", "caveats": ["With r²SCAN's permittivity in place of a hybrid's, this version's gaps lay 0.1 eV under the published method's on average in 16 solids, and 0.3 eV under at most."]}, "notes": ["The crystal as relaxed in r²SCAN was calculated, with no atom moved, in a hybrid based on PBE whose share of exact exchange changes smoothly with the distance between electrons, from one value to another, and is half-way at 1.3 Å. That distance, set by a range parameter of 0.2 per bohr, is held fixed. Quantum ESPRESSO and Wannier90 tuned the share, and our DFT code gave the bands.", "The share at short range was tuned on a Wannier function of the topmost isolated valence bands (18 per formula unit), the one whose mean level was highest in a first trial. Its centre is at O, and its spread is 1.40 Å².", "None of the solids behind this hybrid's stated error has an element beyond Ba, so its error here may be larger."], "values": {"band_gap_by_the_optimally_tuned_hybrid_in_eV": 5.43, "excess_of_the_least_direct_gap_over_the_band_gap_by_the_optimally_tuned_hybrid_in_eV": 0, "tuned_share_of_exact_exchange_at_short_range_in_%": 24, "spread_of_the_Wannier_function_that_it's_tuned_on_in_Å²": 1.4}, "structure": {"cell": {"a": 5.558, "b": 5.588, "c": 9.624, "beta": 125.19}, "sites": [["La", "4e", 0.2562, 0.0323, 0.7495], ["Mg", "2a", 0, 0, 0], ["Ti", "2d", 0.5, 0, 0.5], ["O", "4e", 0.1795, 0.0172, 0.257], ["O", "4e", 0.2632, 0.7084, 0.0403], ["O", "4e", 0.3342, 0.221, 0.042]], "relaxed_in": "r²SCAN", "starting_structure": "a measured one from the Crystallography Open Database"}, "notes_on_the_results": {"notes": ["At long range the share is 20.8%, the inverse of the electronic permittivity, which by perturbation theory in r²SCAN is 4.81, the mean of the principal values 4.75, 4.78 and 4.90.", "In exact theory, taking an electron out of the highest filled level costs just that level's depth. A solid's bands are too spread out to show whether a hybrid obeys this, so it is asked of the function. In a cell of 80 atoms, with 0.44 eV added for the hole's periodic images, taking the electron out cost 0.04 eV more than the depth at a share of 23%, and 0.16 eV less than the depth at a share of 28%. A straight line through those gives the tuned share, 24.0%. An error of a tenth in the images' term would move that by 1.1 points.", "Band gap in the tuned hybrid, with spin–orbit coupling: 5.43 eV, direct, at Γ. Without the coupling the band gap is 5.44 eV."]}, "run_times": {"this_calculation": ["Our DFT code, r²SCAN DFPT permittivity and Born charges with their ground state (20 atoms, 36 k-points, 144-point k-mesh for the field's response in a reduced basis): 46 s on one H100 GPU.", "pydefect, image-charge correction: 2 s on 4 vCPUs (AMD EPYC).", "Our DFT code, PBE-based global hybrid single point with band energies (20 atoms, 24 k-points, bands at 6 k-points): 1.9 min on 16 vCPUs (Intel Xeon).", "Our DFT code, range-separated hybrid single point (20 atoms, 24 k-points): 1.9 min on 16 vCPUs (Intel Xeon).", "Our DFT code, r²SCAN+SOC single point with band energies (20 atoms, 24 k-points, with a search for the band edges over many further k-points): 4.2 min on 16 vCPUs (AMD EPYC).", "Our DFT code, PBE-based global hybrid+SOC single point (20 atoms, 24 k-points): 15 min on 16 vCPUs (Intel Xeon)."]}}